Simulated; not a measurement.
{"formula": "MgV2O6", "space_group": "C2/m", "property": "relaxed structure and ground state", "method": {"name": "r²SCAN+D3", "program": "dft", "in_general": "The crystal is relaxed with density functional theory in a plane-wave PAW code, using r²SCAN+D3, with spin. That is r²SCAN, a meta-GGA functional, with the D3(BJ) correction for dispersion forces. DFT starts from a learned potential's guess (PET-MAD or PET-OMat) where that lies near the starting structure, and from the starting structure too where the guess goes far. A few collinear magnetic orders are tried wherever a moment survives, and the relaxation keeps the starting symmetry unless such an order lowers it. All this is at 0 K, for perfectly ordered crystals, without zero-point energy, spin–orbit coupling or a Hubbard U. D3 adds an attraction between pairs of atoms, whose strength goes by their elements and their numbers of neighbours. It is used with Becke–Johnson damping and without its three-body term. D4 has one, but its pair terms differ too, since they depend on charges and have other fitted numbers. In the binding between layers, chains or molecules, that difference outweighed the triples in about half of 38 crystals that we compared. For some elements the pairs' strength can change abruptly with the number of neighbours, which put steps of up to 75 meV per atom in the energies of their measured crystals as we scaled the cells. Such steps turned up with Cr, Mn, Fe, Co, Ni, Ge, Mo, Tc, Ru, Pd, In, Sn, W, Re, Tl and Pb, though seldom with some of them."}, "structure": {"cell": {"a": 9.252, "b": 3.45, "c": 6.682, "beta": 112.9}, "sites": [["Mg", "2a", 0, 0, 0], ["V", "4i", 0.1896, 0, 0.6537], ["O", "4i", 0.0335, 0, 0.7186], ["O", "4i", 0.3099, 0, 0.4377], ["O", "4i", 0.3461, 0, 0.8879]], "relaxed_in": "r²SCAN+D3", "starting_structure": "a measured one from the Crystallography Open Database", "before_relaxation": {"space_group": "C2/m", "cell": {"a": 9.279, "b": 3.502, "c": 6.731, "beta": 111.77}, "sites": [["Mg", "2a", 0, 0, 0], ["V", "4i", 0.1949, 0, 0.6564], ["O", "4i", 0.0393, 0, 0.7236], ["O", "4i", 0.307, 0, 0.4348], ["O", "4i", 0.3483, 0, 0.8867]]}}, "values": {"volume_Å3_per_atom": 10.92, "density_g_per_cm3": 3.76, "formation_energy_eV_per_atom": -2.667, "band_gap_eV": 2.94, "least_direct_gap_eV": 2.95, "magnetic_order": "none"}, "measured": ["Measured at an unlisted temperature: a = 9.279 Å, b = 3.502 Å, c = 6.731 Å and β = 111.77° (Ng and Calvo, Canadian Journal of Chemistry 50, 3619, 1972; COD 1522587). The relaxed volume is 3.3% smaller. In the measured cell, the relaxed fractional coordinates put every atom within 0.06 Å of its measured place."], "notes_on_the_results": {"notes": ["Relaxed MgV₂O₆: space group C2/m, 9 atoms in the primitive cell, 10.92 Å³ per atom, 3.76 g/cm³", "Neighbours: Mg has 6 O (2 at 2.02 and 4 at 2.18 Å) [MgO₆ octahedron, angles 75 to 105°]. V has 5 O (4 at 1.66 to 1.83 and 1 at 2.14 Å) [distorted VO₅ square pyramid; 1 more O at 2.54 Å]. O1 has 1 V at 1.66 Å and 1 Mg at 2.02 Å. O2 has 3 V (2 at 1.83 and 1 at 2.14 Å, the nearest two 141° apart). O3 has 1 V at 1.67 Å and 2 Mg at 2.18 Å. The shortest V–V distance is 3.20 Å, Mg–V 3.38 Å and Mg–Mg 3.45 Å.", "DFT ends in this structure both from the starting structure and from a learned potential's guess.", "Formation energy: −2.667 eV per atom, from hcp Mg (space group P6_3/mmc), bcc V (space group Im-3m) and O₂ molecules.", "Magnetism: no moments survive from a start with parallel spins.", "Band gap (r²SCAN+D3): 2.94 eV, indirect, from a point near k = (0.48, 0.37, 0.35) to a point near k = (0.56, 0.38, −0.56). At their nearest, the two edges' k-points lie 0.12 Å⁻¹ apart. The least direct gap is 2.95 eV, at a point near k = (0.52, 0.38, −0.61). Here k is in the reciprocal axes of the conventional cell."]}, "run_times": {"this_calculation": ["r²SCAN+D3 single point, 3 runs (9 atoms): from 8 s (80 k-points, spin-polarised) to 9 s (450 k-points) on 4 vCPUs (AMD EPYC), summing to 25 s.", "r²SCAN+D3 relaxation, 3 runs (9 atoms): from 5 s (108 k-points, 2 steps) to 16 s (80 k-points, 16 steps) on 4 vCPUs (AMD EPYC), summing to 29 s.", "r²SCAN+D3 single point with band energies, 4 runs (9 atoms, 108 k-points): from 5 s (bands at 84 k-points) to 8 s (bands at 180 k-points) on 4 vCPUs (AMD EPYC), summing to 24 s.", "s-dftd3, D3 dispersion energies at several volumes (9 atoms): 1 s on 4 vCPUs (AMD EPYC).", "Together these used 5.3 vCPU-minutes."]}}